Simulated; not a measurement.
{"material": "amorphous Al₇₇Si₂₃ oxynitride with 50% N", "nominal_atomic_percent": {"Al": 33.6, "N": 28.18, "O": 28.18, "Si": 10.03}, "how_its_cells_were_made": "The learned potential PET-MAD-S 1.6 cooled 6 melts of about 102 atoms (starting temperature 3600 to 4200 K) at 79 to 93 K/ps, with its pressure corrected to DFT's, to 45% of their starting temperature, and then to 300 K in a few ps. VASP, in r²SCAN+rVV10 without spin, then relaxed each glass's atoms and volume at 0 K. Springs kept the hot anions from pairing. So fast a quench leaves more disorder than a real glass has, and the composition may really crystallise or unmix.", "cell": "Number 4 of 6. One cell's values scatter about the glass's.", "atoms_in_the_cell": {"Al": 35, "N": 29, "O": 29, "Si": 10}, "structure": {"method": "A learned potential's quench, last relaxed in r²SCAN+rVV10 by our DFT code.", "cubic_cell_side_angstrom": 10.298, "positions_angstrom": {"Al": [[9.73, 6.14, 8.58], [9.09, 2.34, 5.28], [4.61, 7.59, 0.83], [7.45, 7.06, 0.41], [2.99, 4.91, 1.69], [2.57, 9.9, 9.94], [0.84, 2.02, 0.58], [3.63, 7.03, 6.14], [9.42, 3.01, 8.23], [4.06, 2.85, 0.02], [5.41, 0.21, 0.82], [9.73, 7.66, 5.69], [9.79, 0.84, 2.61], [5.73, 6.17, 3.42], [3.74, 3.37, 7.4], [1.63, 9.53, 4.09], [6.53, 3.64, 6.48], [3.52, 10.19, 6.84], [1.07, 6.28, 4.19], [8.22, 5.14, 4.24], [5.9, 3.57, 2.25], [3.5, 6.14, 9.18], [5.86, 1.16, 8.19], [1.54, 4.61, 6.91], [3.58, 4.73, 4.52], [1.29, 4.25, 9.58], [0.52, 3.68, 2.83], [1.29, 7.15, 0.74], [7.94, 1.56, 0.21], [2.95, 1.33, 2.34], [1.11, 1.44, 7.55], [1.48, 8.42, 8.17], [6.83, 4.18, 9.6], [4.73, 8.4, 8.56], [8.61, 3.99, 1.31]], "N": [[2.12, 2.72, 6.63], [7.94, 7.07, 8.74], [5.37, 6.84, 9.53], [7.47, 2.54, 1.7], [5.81, 2.29, 3.64], [5.87, 8.85, 4.42], [8.59, 1.24, 3.91], [2.09, 10.23, 8.01], [2.49, 3.54, 0.61], [2.25, 5.66, 5.58], [8.18, 3.0, 9.48], [2.81, 4.66, 8.38], [6.66, 10.27, 2.18], [10.29, 4.57, 7.89], [3.23, 9.92, 3.2], [6.41, 4.78, 7.93], [4.28, 9.24, 0.03], [8.9, 8.24, 0.86], [5.6, 7.41, 6.94], [10.25, 7.63, 7.52], [3.06, 6.53, 0.76], [4.36, 0.78, 5.51], [3.1, 7.55, 8.0], [1.07, 8.75, 10.07], [3.06, 2.62, 3.93], [6.12, 7.46, 1.96], [4.73, 3.68, 5.81], [8.14, 8.48, 6.25], [9.58, 0.72, 0.71]], "O": [[3.42, 8.79, 5.62], [0.02, 3.61, 0.94], [7.77, 5.32, 0.45], [0.73, 2.35, 9.08], [0.41, 3.1, 4.65], [4.46, 1.64, 1.29], [0.93, 1.91, 2.5], [1.32, 0.65, 5.12], [8.02, 3.8, 5.46], [0.24, 9.55, 2.83], [0.56, 5.95, 9.98], [4.37, 6.4, 4.54], [8.31, 8.28, 3.39], [4.42, 2.25, 8.64], [9.67, 6.11, 4.84], [7.0, 6.48, 4.8], [0.49, 7.1, 2.4], [9.26, 4.48, 2.93], [5.44, 3.91, 0.41], [9.73, 1.84, 6.9], [6.85, 4.87, 3.04], [0.93, 8.07, 4.81], [8.99, 9.66, 8.8], [6.76, 2.01, 7.03], [6.51, 0.72, 9.79], [4.41, 4.72, 2.76], [1.75, 5.0, 3.02], [5.0, 9.96, 7.81], [2.18, 0.86, 0.71]], "Si": [[4.6, 2.26, 4.77], [8.69, 8.37, 7.84], [6.65, 7.88, 5.65], [9.59, 8.24, 2.4], [6.75, 8.78, 2.93], [6.36, 6.42, 8.14], [1.79, 2.23, 5.02], [7.15, 1.46, 3.03], [4.35, 9.7, 4.48], [9.74, 9.46, 10.27]]}}, "density": {"method": "The volume that VASP's r²SCAN+rVV10 gave after the learned potential's quench.", "known_error": "It was 4% from the measured density (root mean square) in 45 oxide glasses and dense films.", "g_per_cm3": 3.19}, "thermal_conductivity": {"method": "Calculated by the harmonic theory of Allen and Feldman, in r²SCAN+rVV10 without spin, by our plane-wave PAW DFT code. That relaxed the cell's atoms again at its volume, to 0.003 eV/Å, and found its force constants by perturbation theory, at 500 eV and Γ. They were interpolated to 4×4×4 wavevectors, with the long-ranged forces of the Born charges. A mode's diffusivity sums its couplings to the others by the heat flux, and we gave that sum's delta function a Gaussian's standard deviation of 1.6 meV, which is four spacings of the lower half of the modes. The modes have Bose–Einstein statistics, and the structure is frozen at every temperature. Anharmonicity, the long free paths of sound waves, any electrons' heat and a film's interfaces are left out.", "known_error": "It usually reads low, and it failed its check on films. For about 55 bulk oxide glasses at room temperature, it gave a median 0.8 of the measured value, and 0.65 to 1.1 for eight in ten. About a quarter of those were measured as diffusivities, which we multiplied by our own heat capacities. For 19 oxide and nitride films the median was 0.8 too, but that range was 0.5 to 1.6, and it predicted the changes between one laboratory's films no better than assuming none. In–Zn and In–Ga–Zn oxides read 0.45 to 0.75, and no oxide of Hf or Zr could be checked. Other temperatures are nearly unchecked, and the cold values can be much lower still, as Si₃N₄'s was at 100 K.", "cautions": ["Some of these results are doubtful; see the notes after them."], "at_300_k_w_per_m_k": 1.52, "along_x_y_and_z_at_300_k_w_per_m_k": [1.55, 1.45, 1.56], "by_temperature_w_per_m_k": {"100 K": 0.555, "150 K": 0.904, "200 K": 1.17, "250 K": 1.37, "300 K": 1.52, "400 K": 1.71, "500 K": 1.82, "600 K": 1.89}, "notes_on_the_results": {"cautions": ["In this cell, halving or doubling the Gaussian changes the value at 100 K by 16%."]}}, "dielectric_response": {"method": "Perturbation theory in r²SCAN+rVV10 by our DFT code, on a shifted 2×2×2 mesh, with the ions' part from the harmonic modes at Γ. One soft mode can dominate that part in a cell.", "known_error": "These weren't themselves checked against measurements. In 356 oxide cells both constants were a median 2% above those of a method in VASP, whose static constant erred by about 25% against measured oxides. That one was 1.6 to 1.8 times too high for five of nine films with much La or Zr, and only 0.4 to 0.6 of the four highest measured constants, those of Nb₂O₅, SrTa₂O₆, LaLuO₃ and a bismuth borate.", "electronic_dielectric_constant": 3.55, "static_dielectric_constant": 9.76, "mean_born_charges_e": {"Al": 2.76, "N": -2.37, "O": -2.03, "Si": 3.09}}, "run_times": ["r²SCAN+rVV10 relaxation, perturbation theory with a field and Allen–Feldman sums in our DFT code (103 atoms): 404 s on 16 vCPUs (AMD EPYC)."]}